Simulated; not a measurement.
{"formula": "SrPdO3", "space_group": "C222_1", "property": "refractive index and optical absorption", "method": {"name": "r²SCAN by independent particles, moved to HSE06's gap, without excitons, local fields, phonons or spin–orbit coupling", "program": "dft", "known_error": "In our tests on 54 crystals with direct gaps over 1.2 eV, it missed the refractive index measured below the gap by 3% on average, while Abbe numbers were about a quarter too high, and absorption near the edge was often only half the measured."}, "notes": ["The onsets share the error of HSE06's gap. We have no test on such crystals, and in our tests on nine compounds of Pd, Pt or Ir without moments, none an oxide, fluoride or chloride, HSE06 missed the measured gap by 0.3 eV on average, either way.", "Coordinates of k are in the reciprocal axes of the conventional cell.", "The remaining notes are on the crystal's structure and ground state.", "In our tests on compounds of Rh, Ir, Pd, Pt or Au with oxygen or a halogen, the gap in r²SCAN was typically 30 to 50% narrower than HSE06's, which may itself be too wide."], "caution": "Some of these results are doubtful; see the notes after them.", "values": {"refractive_index_at_long_wavelengths": 2.59, "electronic_permittivity": 6.72, "refractive_index_at_589_nm": 2.86, "refractive_index_at_589_nm_by_polarisation": {"along a": 2.74, "along b": 2.81, "along c": 3.03}, "birefringence_at_long_wavelengths": 0.219, "birefringence_at_589_nm": 0.295, "abbe_number": null, "onset_of_direct_absorption_at_1_per_μm_eV": 2.67, "onset_above_band_gap_eV": 0.18, "onset_of_direct_absorption_at_10_per_μm_eV": 2.87, "direct_absorption_at_589_nm_per_μm": 0, "efficiency_of_an_ideal_solar_cell_0.5_μm_thick_by_direct_absorption_percent": 8.9}, "structure": {"cell": {"a": 5.618, "b": 9.563, "c": 9.664}, "sites": [["Sr", "4a", 0.0454, 0, 0], ["Sr", "4b", 0, 0.3502, 0.25], ["Pd", "8c", 0.0387, 0.3295, 0.8871], ["O", "4a", 0.6129, 0, 0], ["O", "4b", 0, 0.828, 0.25], ["O", "8c", 0.1458, 0.2455, 0.4593], ["O", "8c", 0.2271, 0.4072, 0.7217]], "relaxed_in": "r²SCAN", "starting_structure": "a calculated one from the Open Quantum Materials Database"}, "ground_state": {"method": "r²SCAN", "program": "dft", "energy_above_hull_meV_per_atom": 9, "magnetic_order": "none"}, "notes_on_the_results": {"notes": ["Every transition is moved up by 1.34 eV, which makes the least direct gap 2.57 eV, as in HSE06. The band gap in HSE06 is 2.49 eV, and without phonons nothing is absorbed between the two.", "The transition across r²SCAN's least direct gap, at a point near k = (0.53, 0, 0), is forbidden or nearly so: its Kane energy 2|p|²/m is under 0.01 eV. The first transition at that point whose mean Kane energy is 1 eV or more lies 2.59 eV higher.", "Some polarisation reaches 1 per μm at 2.66 eV, and at 2.80 eV all of them do, a spread of 0.14 eV. By axis, it is first reached at 2.80 eV along a, 2.66 eV along b and 2.66 eV along c.", "Up to 10 eV, the mean ε₂, smoothed, has peaks of 10 at 3.9 eV and 12 at 5.4 eV.", "The mean index rises by 0.3322 from 656 to 486 nm, for an Abbe number of 5.6, which doesn't count, since the crystal absorbs at or near those wavelengths.", "Sunlight (AM1.5G) offers 6.3 mA/cm² above the band gap of 2.49 eV, of which a film 500 nm thick on a mirror, with no reflection at its front, absorbs 4.4 by direct transitions. With only the radiative loss of a perfect absorber with that gap, a film's efficiency would be 8.9%. That is as uncertain as the absorption near the edge.", "The shift exceeds the gap that it corrects, so the strength of the absorption near the edge is uncertain."]}, "run_times": {"this_property": ["HSE06 single point with band energies (20 atoms, 75 k-points, bands at 7 k-points): 75 s on 16 vCPUs (AMD EPYC).", "r²SCAN single point with independent-particle optics, 2 runs (20 atoms, 75 k-points): 48 s (1 k-point for the optics, 66 empty bands) and 8.3 min (98 empty bands) on 4 vCPUs (AMD EPYC).", "Together these used 56 vCPU-minutes."]}}